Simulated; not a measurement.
{"formula": "Ba3MnSb2O9", "space_group": "C2/c", "property": "lattice thermal conductivity", "of": {"temperature_K": 300}, "method": {"name": "the phonons' Boltzmann equation with three-phonon, four-phonon and isotope scattering but none by spins, and wave-like tunnelling between branches, on forces from r²SCAN+U", "program": "The DFT code, phono3py 4.13 and FourPhonon 1.3, with our own scripts for the force constants", "known_error": "In our test of r²SCAN near 300 K on 44 crystals that are bonded in three dimensions, it lay typically 13% above single crystals' measured values and 50% above polycrystals', and one in ten was off by a factor of 2. None of those was a metal or a magnet, or held hydrogen."}, "notes": ["The crystal is taken as perfectly ordered, and any mixing of its elements on one kind of site, as in a solid solution, would usually lower the conductivity, and greatly if their masses differ widely.", "The conductivity is a mean over directions, for the perfect lattice as it is at 0 K, whether or not that survives to this temperature.", "The force constants were fitted to the forces in 36 randomly displaced supercells, with Born charges found by perturbation theory with PBEsol+U, on the crystal as relaxed in that, with a U of 3.9 eV on Mn.", "The forces are those of the antiferromagnetic state that was calculated, at 0 K. Heat that the spins carry is left out, and so is their scattering of phonons. That scattering would lower the lattice's part, above all where the spins are disordered. In our test at 300 K, MnF₂, MnO and MnTe, and NiO and Fe₂O₃ with a U, came out at 0.7 to 1.4 times their measured conductivities, but Cr₂O₃ at 3.4 times.", "The strongest bonds set the cubic forces' share, which says little of a loosely held atom.", "The carriers' medians are weighted by the heat that each mode carries, and that of the free path needn't be the product of the other two. These medians follow whichever modes still carry the heat, so more scattering can raise them.", "Branches are counted from the lowest at each wavevector.", "The phonons' mesh has 210 wavevectors, and a listed mode's share of the heat is that of all its equivalent wavevectors together. The modes nearest Γ also stand for the longer waves that the mesh misses, so their shares, and those of the lowest frequencies, depend on the mesh. The four-phonon rates are sampled at random, so the lifetime and share of a mode that is scattered mostly that way can be far off.", "Tunnelling between branches is in the conductivity, and is left out of the shares of the heat and of the medians.", "An element's sites are numbered in the order in which the structure lists them.", "The heat capacity and the diffusivity too are the vibrations' alone.", "Wavevectors q are in the reciprocal axes of the conventional cell.", "The values leave out spin–orbit coupling.", "The remaining notes are on the crystal's structure and ground state.", "In our tests on oxides of divalent Mn or Ni, the gap in r²SCAN with a U was mostly too narrow, by up to 1.8 eV.", "r²SCAN+U can choose the wrong magnetic order, or give one to a crystal that really has none."], "caution": "The crystal's structure or ground state is in some doubt; see the notes after the results.", "structure": {"cell": {"a": 5.917, "b": 10.242, "c": 14.63, "beta": 90.76}, "sites": [["Ba", "4e", 0, 0.0014, 0.25], ["Ba", "8f", 0.0052, 0.333, 0.5889], ["Mn", "4a", 0, 0, 0], ["Sb", "8f", 0.0087, 0.3337, 0.1526], ["O", "4e", 0, 0.4813, 0.25], ["O", "8f", 0.0188, 0.171, 0.0858], ["O", "8f", 0.2245, 0.4144, 0.4219], ["O", "8f", 0.2209, 0.2602, 0.2555], ["O", "8f", 0.2382, 0.0855, 0.9076]], "relaxed_in": "r²SCAN+U (U = 1.7 eV on Mn)", "starting_structure": "a calculated one from the Materials Project"}, "values": {"conductivity_W_per_m_K": 1.7, "conductivity_by_axis_W_per_m_K": {"a": 1.7, "b": 1.7, "c": 1.8}, "isotopically_pure_conductivity_W_per_m_K": 1.7, "conductivity_in_100_nm_grains_W_per_m_K": 1.6, "conductivity_by_axis_within_one_100_nm_grain_W_per_m_K": {"a": 1.5, "b": 1.5, "c": 1.6}, "frequency_below_which_heat_is_carried_in_100_nm_grains_cm-1": {"50%": 67, "90%": 355}, "percent_of_heat_by_the_lowest_three_branches_in_100_nm_grains": 34, "lattice_thermal_diffusivity_mm2_per_s": 0.75, "isochoric_heat_capacity_MJ_per_m3_K": 2.3, "heat_carriers": {"median_free_path_nm": 5.8, "median_speed_km_per_s": 2.3, "median_lifetime_ps": 2.8, "percent_of_heat_capacity_that_carries_half_the_heat": 1.7}, "frequency_below_which_heat_is_carried_cm-1": {"50%": 60, "90%": 344}, "percent_of_heat_by_frequency_cm-1": {"0 to 50": 40, "50 to 100": 25, "100 to 150": 11, "150 to 200": 3, "200 to 250": 4, "250 to 300": 3, "300 to 350": 5, "350 to 400": 3, "400 to 450": 2, "over 450": 4}, "percent_of_heat_by_branch": {"1": 13, "2": 19, "3": 6, "4": 6, "5": 3, "6": 5, "7 to 90": 48}, "modes_that_carry_the_most_heat": [{"branch": 6, "at": "q = (0, 0, 1/3)", "equivalent_wavevectors": 2, "frequency_cm-1": 43, "speed_km_per_s": 5.3, "lifetime_ps": 9.3, "percent_of_heat": 3.8}, {"branch": 4, "at": "q = (1/7, 0, 0)", "equivalent_wavevectors": 2, "frequency_cm-1": 42, "speed_km_per_s": 5.0, "lifetime_ps": 8.8, "percent_of_heat": 3.2}, {"branch": 3, "at": "q = (0, 1/5, 0)", "equivalent_wavevectors": 2, "frequency_cm-1": 35, "speed_km_per_s": 5.2, "lifetime_ps": 10, "percent_of_heat": 3.0}, {"branch": 2, "at": "q = (0, 1/5, 0)", "equivalent_wavevectors": 2, "frequency_cm-1": 19, "speed_km_per_s": 2.9, "lifetime_ps": 26, "percent_of_heat": 2.3}, {"branch": 2, "at": "q = (1/7, 0, 0)", "equivalent_wavevectors": 2, "frequency_cm-1": 24, "speed_km_per_s": 2.9, "lifetime_ps": 17, "percent_of_heat": 2.2}, {"branch": 2, "at": "q = (0, 1/5, 1/3)", "equivalent_wavevectors": 4, "frequency_cm-1": 32, "speed_km_per_s": 3.1, "lifetime_ps": 9.4, "percent_of_heat": 2.0}, {"branch": 2, "at": "q = (1/7, 1/5, 0)", "equivalent_wavevectors": 4, "frequency_cm-1": 30, "speed_km_per_s": 2.7, "lifetime_ps": 10.0, "percent_of_heat": 1.6}, {"branch": 7, "at": "q = (1/7, 0, 1/3)", "equivalent_wavevectors": 2, "frequency_cm-1": 57, "speed_km_per_s": 4.6, "lifetime_ps": 5.8, "percent_of_heat": 1.4}], "heat_capacity_weighted_anharmonic_linewidth_percent_of_frequency": 3.5, "cubic_forces_at_classical_thermal_displacements_percent_of_harmonic": 17, "four_phonon_percent_of_heat_carrying_phonons_scattering": 20, "tunnelling_percent_of_conductivity": 26}, "ground_state": {"method": "r²SCAN+U", "program": "dft", "energy_above_hull_meV_per_atom": 0, "magnetic_order": "antiferromagnetic"}, "notes_on_the_results": {"notes": ["The conductivity would be 23% higher without four-phonon scattering, and 2% lower in the relaxation-time approximation.", "Our own correction for the longest sound waves, which phono3py's mesh samples poorly, gives 10% of the conductivity.", "The grains' walls are taken to scatter every phonon. The conductivity in grains includes 0.45 W/(m K) of tunnelling, which was calculated again with the walls' scattering added to the modes' widths. The values by axis within one grain include tunnelling.", "Tunnelling isn't calculated again for the mean values without four-phonon scattering and with one isotope of each element, but is held at 0.44 W/(m K).", "By the fitted force constants, the lowest optical mode at Γ is 26 cm⁻¹, with 80% of its kinetic energy on O (37% on O3 and 24% on O2) and 11% on Sb; and the lowest mode of the waves that double the cell, at q = (0, 0, 1/2), is 26 cm⁻¹, moving the atoms mostly along b, with 47% of its kinetic energy on Ba (33% on Ba2 and 15% on Ba1), 25% on Sb and 20% on O. Under 40 cm⁻¹ the fit can be off by tens of cm⁻¹, and can hide a weak instability. A mode can be low because its atoms are heavy, so these shares needn't show which atom is held most loosely.", "A separate calculation of its harmonic spectrum, by frozen waves, found no imaginary mode at its own wavevectors.", "The remaining notes are on the crystal's structure and ground state.", "A non-collinear magnetic order, of which none was calculated, is likely to be lower."]}, "run_times": {"this_property": ["Drawing of randomly displaced supercells: 6 s on 4 vCPUs (AMD EPYC).", "r²SCAN+U single point, 40 runs (spin-polarised): from 29 s (180 atoms, 1 k-point) to 3.4 min (180 atoms, 2×2×2 k-mesh) on 16 vCPUs, summing to 56 min.", "PBEsol+U single point, 2 runs (60 atoms, spin-polarised): 23 s (12 k-points) and 52 s (48 k-points) on 16 vCPUs (AMD EPYC).", "PBEsol+U relaxation (60 atoms, 12 k-points, spin-polarised, 8 steps): 39 s on 16 vCPUs (AMD EPYC).", "PBEsol+U single point with band energies, 2 runs (60 atoms, 48 k-points, spin-polarised): 62 s (bands at 5 k-points) and 1.8 min (bands at 46 k-points) on 16 vCPUs (AMD EPYC).", "PBEsol+U DFPT permittivity and Born charges with their ground state (60 atoms, 24 k-points, further k-points of its own for the field's response, spin-polarised): 4.5 min on 16 vCPUs (AMD EPYC).", "phono3py and FourPhonon, phonon Boltzmann transport with three-phonon scattering and randomly sampled four-phonon processes, after a fit of force constants to given forces (30 atoms, 210 three-phonon q-points): 9.9 min on 16 vCPUs (AMD EPYC).", "Together these used 20 vCPU-hours."]}}